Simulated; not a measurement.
{"formula": "ZrS3", "space_group": "P2_1/m", "property": "the optical frequencies, with the atoms that move in each", "method": {"name": "lattice dynamics at Γ, starting from the crystal as relaxed in HSE06+D3", "program": "our DFT code", "run_in": "HSE06+D3", "as_run": ["Our DFT code calculated the vibrations at Γ by perturbation theory in HSE06+D3, for the relaxed crystal. The force constants come from a coarser k-mesh than usual, and are corrected by the change that r²SCAN shows between the two."], "in_general": "The harmonic frequencies at the zone centre of the primitive cell are calculated in the ground state's own method and magnetic order, for a metal or an insulator. They leave out the longitudinal shift, anharmonicity and the rest of the zone, so they can't show that a crystal is stable. Against 15 or more crystals' measurements, r²SCAN's and HSE06's highest frequency was typically 2 or 3% off, more if soft. Our DFT code gives the force constants, or VASP the forces on displaced atoms, from which our own scripts take them. The scripts impose the crystal's symmetry and the acoustic sum rule, and find the modes."}, "notes": ["Our DFT code calculated the vibrations at Γ by perturbation theory in HSE06+D3, for the relaxed crystal. The force constants come from a coarser k-mesh than usual, and are corrected by the change that r²SCAN shows between the two."], "structure": {"cell": {"a": 5.053, "b": 3.589, "c": 8.788, "beta": 97.11}, "sites": [["Zr", "2e", 0.2163, 0.25, 0.3426], ["S", "2e", 0.0295, 0.25, 0.832], ["S", "2e", 0.6238, 0.25, 0.838], ["S", "2e", 0.7376, 0.25, 0.4441]], "relaxed_in": "HSE06+D3", "starting_structure": "a calculated one from the Materials Project"}, "values": {"lowest_optical_vibration_at_Γ_in_cm⁻¹": 86, "highest_vibration_at_Γ_without_the_longitudinal_shift_in_cm⁻¹": 557}, "notes_on_the_results": {"notes": ["Optical vibrations at Γ in cm⁻¹, each with the element that has the largest share of its kinetic energy: 86 (78% S), 101 (90% S), 102 (54% Zr), 125 (53% S), 153 (100% S), 159 (100% S), 159 (52% Zr), 228 (100% S), 239 (100% S), 256 (100% S), 257 (55% S), 261 (51% Zr), 288 (78% S), 288 (80% S), 298 (80% S), 324 (59% S), 334 (75% S), 348 (88% S), 365 (71% S), 553 (99% S), 557 (99% S). In a polar crystal these are the transverse frequencies.", "Each element's frequency in cm⁻¹, if one of its atoms moved in every primitive cell, all in step, with the other atoms held, as a root mean square over sites and directions: Zr 215 and S 288. That leaves out the forces between an atom and its own copies, the nearest 3.6 Å away, so an atom that moved alone could be far faster. The root mean square of all the frequencies at Γ, with the three acoustic ones as zero, is 272 cm⁻¹."]}, "run_times": {"this_calculation": ["Our DFT code, HSE06+D3 DFPT Γ-point phonons with their ground state (8 atoms, 50 k-points): 99 s on 16 vCPUs (AMD EPYC).", "Our DFT code, r²SCAN DFPT Γ-point phonons with their ground state, 2 runs (8 atoms): 6 s (50 k-points) and 12 s (150 k-points) on 16 vCPUs (AMD EPYC).", "Together these used 31 vCPU-minutes."]}}